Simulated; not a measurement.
{"formula": "CsYb3Se4", "space_group": "P6_3/mmc", "property": "relaxed structure and formation energy", "method": {"name": "r²SCAN+rVV10", "program": "our DFT code", "known_error": "On compounds with a large volume per atom in our tests, it missed measured formation enthalpies by 0.06 eV per atom and volumes by 1.7% on average. Its competing phases and elements may have used any of our builds. Put on one zero, their energies agreed within 0.13 meV per atom in nine of ten, but about one magnetic run in fifty ended in another state."}, "notes": ["The values with spin–orbit coupling rest on a further run, with no atom moved and the spins started along c. All the others leave it out. In our tests on six compounds, our DFT code and VASP differed by 0.01 eV per atom on average in the coupling's effect on the formation energy.", "The hull is built from a list of measured and predicted phases of these elements, in the same method. Most of those were relaxed by a learned potential and then loosely by DFT, which in a few left the potential's cell as it was.", "The states at the Fermi level are averaged over about 0.1 eV.", "A label such as Yb1 counts that element's sites, in the structure's order.", "The formation energy is relative to bcc Cs, fcc Yb and trigonal Se.", "Our list of phases has no other structure of this formula, so none was compared.", "r²SCAN binds trivalent Yb too weakly, by about 0.6 eV for each Yb atom beyond its usual error, and divalent YbCl₂ by 0.4, in our tests against measurement. It also puts Yb's filled 4f levels too high, which narrows the gap of a compound of divalent Yb or closes it.", "r²SCAN+rVV10 can give a metal moments that are too large, or that the real one lacks, and can choose the wrong order."], "caution": "Some of these results are doubtful; see the notes after them.", "values": {"formation_energy_eV_per_atom": -2.135, "energy_above_hull_meV_per_atom": 0, "cohesive_energy_eV_per_atom": 4.42, "band_gap_eV": 0.0, "states_at_fermi_level_per_eV_per_atom": 1.56, "unenhanced_sommerfeld_coefficient_mJ_per_K2_per_mol_of_atoms": 3.67, "density_g_per_cm3": 7.11, "volume_Å3_per_atom": 28.26, "magnetic_order": "ferromagnetic", "kind_of_order_is_decided_in_this_method": false, "net_moment_μB_per_formula_unit": 1.0, "formation_energy_with_spin_orbit_eV_per_atom": -2.149, "band_gap_with_spin_orbit_eV": 0.0, "states_at_fermi_level_with_spin_orbit_per_eV_per_atom": 1.4, "dimensions_of_bonding": 3, "is_polar": false, "nearest_neighbours_Å": {"Yb–Se": 2.81, "Cs–Se": 3.56}, "neighbours": {"Cs": "6 Se at 3.56 Å [distorted CsSe₆ trigonal prism]", "Yb1": "6 Se at 2.91 Å [YbSe₆ octahedron]", "Yb2": "6 Se (3 at 2.81 and 3 at 3.01 Å) [YbSe₆ octahedron, angles 88 to 96°]", "Se1": "3 Yb at 2.81 Å and 3 Cs at 3.56 Å", "Se2": "6 Yb (3 at 2.91 and 3 at 3.01 Å)"}, "lowest_mixture_of_other_formulas": [{"formula": "YbSe", "space_group": "Fm-3m", "share_of_atoms": 0.5, "formation_energy_eV_per_atom": -2.295, "structure_is_from": "the Materials Project"}, {"formula": "CsYbSe2", "space_group": "P6_3/mmc", "share_of_atoms": 0.5, "formation_energy_eV_per_atom": -1.815, "structure_is_from": "the Materials Project"}], "energy_above_that_mixture_meV_per_atom": -81}, "structure": {"cell": {"a": 4.175, "c": 29.95}, "sites": [["Cs", "2c", "1/3", "2/3", 0.25], ["Yb", "2a", 0, 0, 0], ["Yb", "4f", "1/3", "2/3", 0.6148], ["Se", "4e", 0, 0, 0.1627], ["Se", "4f", "1/3", "2/3", 0.0546]], "relaxed_in": "r²SCAN+rVV10", "before_relaxation": {"source": "a calculated one from the Materials Project", "space_group": "P6_3/mmc", "cell": {"a": 4.236, "c": 30.772}, "sites": [["Cs", "2c", "1/3", "2/3", 0.25], ["Yb", "2a", 0, 0, 0], ["Yb", "4f", "1/3", "2/3", 0.6107], ["Se", "4e", 0, 0, 0.1628], ["Se", "4f", "1/3", "2/3", 0.0539]]}}, "notes_on_the_results": {"notes": ["DFT reaches this structure both by itself and after a learned potential has taken the relaxation's first steps. No distortion of lower symmetry was looked for, except any that an order of spins or orbitals brings, so the crystal may be unstable against one.", "Through its 6 Se, Yb1 shares edges with 12 Yb, and corners with 6 Yb (Yb–Se–Yb 177°). Through its 6 Se, Yb2 shares edges with 9 Yb, and corners with 3 Yb (Yb–Se–Yb 177°). That count leaves out Cs.", "The relaxed crystal is itself among the listed phases, one from the Materials Project, and the Materials Project or the COD lists a sample in its space group.", "The magnetic order is undecided, since the lowest states are too close to rank with confidence.", "The magnetic order is in doubt, since the runs that ranked the orders may have filled the orbitals differently.", "Spin–orbit coupling's change in the states at the Fermi level is so large that it may come from a sharp peak in the density of states, and is then unreliable.", "With an open 4f shell on Yb, the crystal may really have a gap: in our tests r²SCAN left none in NaYbS₂, to which HSE06 gave 2.2 eV."]}, "run_times": {"relaxation_and_ground_state": ["Our DFT code, r²SCAN+rVV10 single point, 4 runs (16 atoms): from 21 s (162 k-points, light settings) to 24 s (27 k-points, spin-polarised) on 4 vCPUs (AMD EPYC), summing to 90 s.", "Our DFT code, r²SCAN+rVV10 single point, 9 runs (32 atoms, spin-polarised): from 23 s (18 k-points, light settings) to 3.0 min (144 k-points) on 16 vCPUs (AMD EPYC), summing to 16 min.", "Our DFT code, r²SCAN+rVV10 relaxation, with its SCF unconverged, 2 runs (16 atoms, spin-polarised): 2.2 min (49 k-points) and 4.0 min (162 k-points) on 16 vCPUs (AMD EPYC).", "Our DFT code, r²SCAN+rVV10 relaxation, 2 runs (16 atoms, spin-polarised): 8.0 min (49 k-points, 5 steps) and 32 min (162 k-points, 6 steps) on 16 vCPUs (AMD EPYC).", "Our DFT code, r²SCAN+rVV10 relaxation (32 atoms, 96 k-points, spin-polarised, 4 steps): 3.0 h on 32 vCPUs (Intel Xeon).", "Our DFT code, r²SCAN+rVV10 single point, 2 runs (16 atoms, spin-polarised): 87 s (36 k-points, light settings) and 5.2 min (27 k-points) on 4 vCPUs (AMD EPYC).", "Our DFT code, r²SCAN+rVV10 single point, 7 runs (16 atoms, spin-polarised): from 81 s (200 k-points, light settings) to 19 min (162 k-points, light settings) on 16 vCPUs (AMD EPYC), summing to 52 min.", "Our DFT code, r²SCAN+rVV10 single point, 3 runs (32 atoms, 96 k-points, spin-polarised): 41 min to 2.1 h each on 32 vCPUs (Intel Xeon), summing to 3.8 h.", "Our DFT code, r²SCAN+rVV10 relaxation, 3 runs (16 atoms, spin-polarised): from 42 s (288 k-points, 2 steps) to 48 s (84 k-points, 5 steps) on 16 vCPUs (AMD EPYC), summing to 2.2 min.", "Our DFT code, r²SCAN+rVV10 single point with band energies (16 atoms, 288 k-points, bands at 78 k-points, spin-polarised): 4.8 min on 16 vCPUs (AMD EPYC).", "Our DFT code, r²SCAN+rVV10 single point with band energies, 2 runs (16 atoms, 288 k-points, spin-polarised): 35 s (bands at 8 k-points) and 75 s (bands at 78 k-points) on 16 vCPUs (AMD EPYC).", "Our DFT code, r²SCAN+rVV10 single point with density of states (16 atoms, 49 k-points, 392-point k-mesh for the density of states, spin-polarised): 1.7 min on 16 vCPUs (AMD EPYC).", "Our DFT code, r²SCAN+rVV10+SOC single point with density of states (16 atoms, 49 k-points, 392-point k-mesh for the density of states): 30 min on 16 vCPUs (AMD EPYC).", "Together these used 261 vCPU-hours."]}}